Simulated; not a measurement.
{"formula": "MnNi2Rh3", "space_group": "Cmmm", "property": "electric field gradients and quadrupole couplings", "method": {"name": "r²SCAN", "program": "our DFT code", "known_error": "In our tests on 74 crystals, none a known magnet or with a U, 83 quadrupole couplings lay typically 10% from the measured ones, but small ones can be far off, and in four salts with nearly degenerate d orbitals Fe's Mössbauer splittings were mostly 1.6 to 3 times too large."}, "notes": ["The gradients are for atoms at rest. Vzz is the tensor's principal value of largest size. A coupling is the size of eQVzz/h, for the isotope's tabulated quadrupole moment Q (Stone, IAEA, INDC(NDS)-0833, 2021). A site's number counts its element's sites in the structure's order.", "The gradient at Ni is less sure than the known error says. In our repeats of gradients over 0.3 × 10²¹ V/m² that passed our other checks, our DFT code's and VASP's sizes differed by over a quarter at 17 of 48 sites of Ni and 12 of 44 of Ir, against 4% of all others.", "The gradients are those of the magnetic state, whose order, uneven filling of the orbitals or slight distortion can give a site a gradient or an asymmetry that the structure's symmetry forbids. Where it makes a site's atoms differ, the largest is given. An NQR line leaves out the hyperfine field of that order, which would split it.", "The remaining notes are on the crystal's structure and ground state.", "r²SCAN can give a metal moments that are too large, or that the real one lacks, and can choose the wrong order."], "caution": "Some of these results are doubtful; see the notes after them.", "values": {"sites": {"Mn": {"Vzz_1e21_V_per_m2": 0.69, "asymmetry": 0.05, "Vzz_axis": "along a", "isotope": "55Mn", "quadrupole_coupling_size_MHz": 5.53, "highest_NQR_line_MHz": 1.66}, "Ni": {"Vzz_1e21_V_per_m2": 0.5, "asymmetry": 0.16, "isotope": "61Ni", "quadrupole_coupling_size_MHz": 1.96, "highest_NQR_line_MHz": 0.984}, "Rh1": {"Vzz_1e21_V_per_m2": -3.2, "asymmetry": 0.71}, "Rh2": {"Vzz_1e21_V_per_m2": -0.79, "asymmetry": 0.54}}}, "structure": {"cell": {"a": 3.758, "b": 11.368, "c": 3.563}, "sites": [["Mn", "2a", 0, 0, 0], ["Ni", "4i", 0, 0.3313, 0], ["Rh", "2c", 0.5, 0, 0.5], ["Rh", "4j", 0, 0.1696, 0.5]], "relaxed_in": "r²SCAN", "starting_structure": "a calculated one from the Alexandria database"}, "ground_state": {"method": "r²SCAN", "program": "our DFT code", "energy_above_hull_meV_per_atom": 44, "magnetic_order": "antiferromagnetic"}, "notes_on_the_results": {"notes": ["By Löwdin's projections, Mn's d orbitals hold 5.56 electrons, and dxy + dx²−y² − (dxz + dyz)/2 − dz² is +0.03, with z along the axis of Vzz. These counts move charge from anions to cations, so they compare only between sites with like neighbours, and to about 0.03 electron. A positive imbalance makes Vzz more positive, but uneven p orbitals, which aren't counted, often outweigh it.", "At Ni, Rh1 and Rh2, a coarser mesh of k-points may change the gradient by up to a quarter, or by 0.04 × 10²¹ V/m² where it is small."]}, "run_times": {"this_property": ["Our DFT code, r²SCAN single point with electric field gradients, 2 runs (12 atoms, spin-polarised): 30 s (540 k-points) and 73 s (1,152 k-points) on 16 vCPUs (AMD EPYC).", "Our DFT code, r²SCAN single point (12 atoms, 540 k-points, spin-polarised): 42 s on 16 vCPUs (AMD EPYC).", "Together these used 39 vCPU-minutes."]}}